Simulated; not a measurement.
{"material": "amorphous In₉₁Mg₉ oxide", "family": "amorphous oxide semiconductors", "design": {"base": "In", "second": "Mg", "second_percent": 9, "third": null, "third_percent": 0, "fourth": null, "fourth_percent": 0}, "nominal_atomic_percent": {"In": 37.07, "Mg": 3.67, "O": 59.27}, "method": "One cell of this glass, which learned potentials quenched from the melt and DFT then relaxed. One cell's values scatter about the glass's. Springs kept the hot anions from pairing. So fast a quench leaves more disorder than a real glass has, and the composition may really crystallise or unmix. VASP then calculated the cells in r²SCAN+rVV10 at one k-point, without spin. A cell counts as relaxed if no force is over 0.15 eV/Å. A learned potential proposes how the ions follow a strain or a field, and directions in which it slides are pinned. That can leave one cell's modulus a fifth too high. The moduli are Voigt's averages, an upper bound. Neighbours are counted within 1.32 times the cation's usual distance to its three nearest anions, and their means are over the cations. The mean bond length averages each kind of bond's median. The formation energy is from the elements' crystals and molecules, whose runs had their own cutoff and k-meshes, with no correction. The electrons' responses are plain r²SCAN's. The spectrum is of independent electrons on a finer mesh, with the empty bands raised by HSE06's shift. Tauc's line is fitted where α is 30,000 to 200,000 per cm, and no gap is given where it ends well below the cells' lowest transitions. The index is at 633 nm, from ε∞ in a finite field, with that spectrum's dispersion.", "check_against_measurements": {"summary": "Against measurements on dense films and bulk glasses of oxides and oxynitrides, this method's mean error, and its root-mean-square error in a change, were: density 1% low and 5% (45 cases); Young's modulus 18% low and 21% (29 cases); index 1% high and 3% (34 cases); dielectric constant κ 3% low and 37% (76 cases); Tauc gap 13% low and 23% (31 cases, and 1 with no value). Over amorphous materials of all sorts, they were 1% high and 2% for 50 bond lengths, and 1% high and 13% for 53 coordination numbers. No formation energy or thermal conductivity was compared.", "properties": {"density": {"bar": "met", "least_change_taken_as_resolved": "12%"}, "Young's modulus": {"bar": "missed, with an error in a change of 21% (23% among films), against a bar of 11% and 64% for predicting no change", "least_change_taken_as_resolved": "26%"}, "refractive index": {"bar": "missed, with an error in a change of 4.1% among films, against a bar of 3.5% and 19% for predicting no change", "least_change_taken_as_resolved": "7%"}, "dielectric constant κ": {"bar": "missed, with an error in a change of 37% (45% among films), against a bar of 15% and 90% for predicting no change", "least_change_taken_as_resolved": "57%"}, "mean bond length": {"bar": "missed, with an error in a change of 2.7% among films, against a bar of 2% and 22% for predicting no change", "least_change_taken_as_resolved": "4%"}, "mean coordination number": {"bar": "missed, with an error in a change of 13% (15% among films), against a bar of 10% and 69% for predicting no change", "least_change_taken_as_resolved": "17%"}}}, "atoms_in_the_cell": {"In": 38, "Mg": 3, "O": 60}, "density_g_per_cm3": 6.688, "youngs_modulus_gpa": 123.782, "mean_coordination": 5.561, "mean_bond_length_angstrom": 2.152, "formation_energy_ev_per_atom": -1.835, "bulk_modulus_gpa": 111.304, "shear_modulus_gpa": 47.078, "failures": [], "structure_from_the_learned_potential": {"cubic_cell_side_angstrom": 11.049, "positions_angstrom": {"In": [[1.455, 1.257, 10.53], [6.297, 2.191, 5.294], [6.273, 1.036, 0.36], [0.351, 9.247, 6.156], [1.114, 3.646, 1.75], [0.344, 6.524, 7.638], [3.915, 2.073, 2.363], [2.9, 6.195, 5.889], [9.004, 0.489, 5.6], [8.858, 6.684, 9.637], [8.143, 8.932, 7.32], [3.56, 3.112, 7.423], [8.946, 9.575, 1.43], [5.368, 5.971, 8.597], [6.237, 10.651, 3.257], [9.761, 5.946, 1.457], [3.283, 0.002, 4.864], [2.0, 3.351, 4.775], [3.429, 5.918, 2.631], [1.056, 8.189, 2.968], [6.009, 5.505, 5.348], [3.512, 9.691, 0.743], [9.021, 3.502, 3.999], [2.421, 6.558, 10.805], [4.883, 0.371, 8.319], [4.299, 3.635, 10.668], [9.898, 3.355, 9.932], [2.819, 8.902, 8.403], [8.66, 0.73, 9.385], [7.241, 4.183, 0.831], [6.238, 7.454, 2.237], [5.336, 8.778, 5.944], [0.359, 0.286, 3.584], [10.999, 9.205, 9.98], [8.895, 7.582, 4.544], [5.852, 8.856, 9.816], [8.713, 4.265, 6.976], [1.067, 1.005, 7.493]], "Mg": [[6.512, 3.148, 8.652], [9.221, 1.742, 1.562], [0.102, 5.682, 4.669]], "O": [[10.767, 9.717, 2.452], [2.586, 7.9, 1.525], [2.134, 1.298, 3.41], [10.726, 7.292, 5.786], [2.703, 2.56, 0.588], [4.051, 10.063, 9.709], [8.421, 2.798, 8.498], [4.709, 9.508, 4.125], [0.952, 10.006, 8.12], [2.47, 1.843, 6.095], [6.742, 3.903, 4.237], [6.868, 10.711, 9.95], [9.329, 9.416, 5.491], [6.641, 4.747, 7.271], [9.178, 5.265, 5.177], [10.017, 5.164, 8.395], [8.909, 10.861, 7.624], [5.439, 2.098, 7.184], [9.631, 7.844, 0.255], [2.717, 1.537, 8.735], [0.252, 3.88, 3.718], [3.718, 10.228, 6.804], [2.924, 3.896, 2.952], [3.897, 4.319, 5.652], [0.088, 0.405, 5.76], [9.011, 4.997, 10.782], [7.705, 8.745, 2.986], [4.803, 1.316, 4.093], [5.089, 6.534, 3.684], [4.652, 0.195, 1.575], [5.413, 8.652, 0.819], [3.865, 5.446, 0.68], [3.656, 4.593, 8.838], [8.508, 2.527, 5.783], [9.646, 1.353, 3.485], [1.976, 6.522, 3.998], [9.796, 8.093, 8.393], [7.578, 6.063, 1.688], [6.141, 9.592, 7.677], [8.163, 2.17, 10.992], [1.195, 7.512, 9.483], [5.594, 2.912, 1.309], [1.618, 9.668, 4.435], [5.309, 1.944, 9.748], [4.745, 6.842, 6.61], [8.996, 3.77, 2.003], [10.958, 1.734, 9.073], [7.633, 0.238, 1.824], [9.742, 10.645, 10.813], [7.007, 0.204, 5.099], [4.066, 7.436, 9.452], [7.182, 7.547, 5.755], [1.226, 4.92, 6.276], [10.973, 2.356, 0.622], [7.037, 7.348, 8.977], [0.801, 5.505, 0.878], [1.607, 10.301, 0.009], [10.371, 6.902, 3.169], [6.177, 4.575, 10.057], [1.974, 7.759, 6.895]]}}, "structure_relaxed_by_dft": {"cubic_cell_side_angstrom": 11.024, "positions_angstrom": {"In": [[1.351, 1.159, 10.559], [6.246, 2.229, 5.301], [6.334, 0.935, 0.405], [0.369, 9.249, 6.143], [1.12, 3.644, 1.724], [0.362, 6.516, 7.575], [3.901, 2.028, 2.341], [2.916, 6.247, 5.785], [8.983, 0.541, 5.618], [8.844, 6.689, 9.577], [8.132, 8.951, 7.316], [3.487, 3.204, 7.361], [8.808, 9.65, 1.238], [5.346, 5.931, 8.582], [6.26, 10.637, 3.322], [9.688, 5.93, 1.422], [3.252, 11.006, 4.806], [1.975, 3.356, 4.728], [3.405, 5.905, 2.572], [0.993, 8.176, 2.884], [6.014, 5.529, 5.339], [3.53, 9.607, 0.759], [8.977, 3.536, 4.0], [2.428, 6.442, 10.703], [4.677, 0.427, 8.245], [4.271, 3.493, 10.6], [9.919, 3.41, 9.936], [2.829, 8.842, 8.406], [8.741, 0.731, 9.431], [7.167, 4.178, 0.832], [6.203, 7.465, 2.306], [5.339, 8.816, 6.005], [0.315, 0.261, 3.552], [11.013, 9.138, 9.961], [8.879, 7.661, 4.486], [5.888, 8.829, 9.82], [8.706, 4.278, 6.988], [1.096, 1.017, 7.485]], "Mg": [[6.535, 3.08, 8.621], [9.196, 1.793, 1.613], [0.084, 5.695, 4.635]], "O": [[10.61, 9.682, 2.441], [2.532, 7.797, 1.472], [2.105, 1.277, 3.369], [10.7, 7.31, 5.731], [2.683, 2.455, 0.566], [4.096, 10.03, 9.701], [8.456, 2.813, 8.501], [4.714, 9.473, 4.145], [0.989, 10.001, 8.128], [2.448, 1.871, 6.067], [6.715, 3.92, 4.202], [7.31, 10.275, 10.451], [9.297, 9.45, 5.497], [6.623, 4.73, 7.248], [9.144, 5.283, 5.188], [10.034, 5.174, 8.39], [8.868, 10.882, 7.648], [5.353, 2.166, 7.177], [9.603, 7.857, 0.21], [2.76, 1.549, 8.73], [0.233, 3.907, 3.684], [3.677, 10.201, 6.762], [2.915, 3.873, 2.921], [3.903, 4.359, 5.603], [0.106, 0.409, 5.76], [8.891, 5.001, 10.726], [7.668, 8.799, 2.937], [4.776, 1.321, 4.1], [5.023, 6.51, 3.7], [4.691, 0.126, 1.609], [5.321, 8.491, 0.805], [3.807, 5.306, 0.65], [3.568, 4.593, 8.864], [8.447, 2.555, 5.793], [9.638, 1.423, 3.544], [1.936, 6.507, 3.933], [9.802, 8.1, 8.345], [7.51, 6.073, 1.674], [6.148, 9.672, 7.762], [8.163, 2.135, 10.972], [1.215, 7.462, 9.418], [5.563, 2.849, 1.272], [1.594, 9.636, 4.366], [5.457, 1.75, 9.72], [4.74, 6.861, 6.619], [8.944, 3.794, 1.991], [10.992, 1.811, 9.04], [7.667, 0.371, 1.966], [9.99, 10.745, 10.795], [6.962, 0.217, 5.187], [4.064, 7.394, 9.437], [7.163, 7.58, 5.712], [1.248, 4.932, 6.247], [10.928, 2.356, 0.647], [7.02, 7.312, 8.895], [0.717, 5.419, 0.719], [1.656, 10.194, 0.029], [10.311, 6.871, 3.129], [6.109, 4.482, 10.001], [1.986, 7.776, 6.836]]}}, "run_times": ["melt and quench on the learned potential PET-MAD-S 1.6 (with VASP's single points, to correct its pressure), 6 runs (98 to 103 atoms): 2,649 to 7,067 s each on 16 vCPUs (AMD EPYC, Intel Xeon).", "r²SCAN+rVV10 relaxation in VASP, 6 runs (98 to 103 atoms): 740 to 3,310 s each on 16 vCPUs (AMD EPYC).", "r²SCAN response to a field in VASP, 4 runs (98 to 103 atoms): 1,623 to 3,156 s each on 16 vCPUs (AMD EPYC).", "r²SCAN+rVV10 force constants in VASP, 4 runs (98 to 103 atoms): 803 to 1,653 s each on 16 vCPUs (AMD EPYC, Intel Xeon).", "r²SCAN+rVV10 elastic constants in VASP, 5 runs (101 to 103 atoms): 1,910 to 2,467 s each on 16 vCPUs (AMD EPYC).", "HSE06 levels in VASP, 4 runs (98 to 103 atoms): 226 to 383 s each on 16 vCPUs (AMD EPYC).", "r²SCAN optical spectrum in VASP, 4 runs (98 to 103 atoms): 1,464 to 2,178 s each on 16 vCPUs (AMD EPYC, Intel Xeon).", "r²SCAN+rVV10 elastic constants in VASP, with no result: 2,155 s on 16 vCPUs (AMD EPYC)."]}